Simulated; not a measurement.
{"formula": "Y0.5Sn0.5MgCu4", "space_group": "F-43m", "property": "random alloy", "of": {"alloy": "Y1-xSnxMgCu4", "x": 0.5}, "method": {"name": "r²SCAN on a special quasirandom cell of 96 atoms, at 0 K and without the entropy of mixing", "program": "The DFT code, and icet 4.0 for the arrangement", "known_error": "We have no test on such alloys, and in our tests on eight alloys of two metals, the mixing energy missed the measured or fitted one by 17 meV per atom on average, and by 48 in Cu–Au."}, "notes": ["In our tests two codes' mixing energies differed by up to 1.3 meV per atom, which here would be 0.03 eV in the interaction parameter.", "Neither end member was found to have moments, and the cell was calculated without spin.", "The distances are means over each shared site's 16 nearest atoms.", "r²SCAN puts grey tin, the reference for Sn, about 0.1 eV per atom too far below white tin, the metal (against the real difference in Mehl et al., arXiv:2010.07168). So a metal's formation energy can be about 0.1 eV too high for each Sn atom, as our fit to measured intermetallics also finds, with a wide scatter. That changes its energy above the hull only where elemental Sn is a competing phase."], "structure": {"cell": {"a": 7.093}, "sites": [[{"Y": 0.5, "Sn": 0.5}, "4a", 0, 0, 0], ["Mg", "4c", 0.25, 0.25, 0.25], ["Cu", "16e", 0.6244, 0.6244, 0.6244]], "relaxed_in": "r²SCAN", "starting_structure": "one between the relaxed YMgCu4 and MgCu4Sn, both begun in the structure of YMgCu4, which is a calculated one from the Materials Project"}, "values": {"mixing_energy_meV_per_atom": 20.1, "interaction_parameter_eV_per_shared_site": 0.482, "formation_energy_eV_per_atom": -0.151, "density_g_per_cm3": 7.12, "volume_Å3_per_atom": 14.87, "volume_above_vegards_law_percent": 0.6, "mean_nearest_neighbour_distances_Å": {"Y–Mg": 3.13, "Y–Cu": 2.95, "Sn–Mg": 3.02, "Sn–Cu": 2.93}}, "ground_state": {"method": "r²SCAN", "program": "dft", "energy_above_hull_meV_per_atom": 82}, "notes_on_the_results": {"notes": ["Among measured and predicted phases the hull is of MgCu2 (Fd-3m), YCuSn (F-43m) and Cu, and lies 62 meV per atom below the end members in this structure, from which the mixing energy is taken.", "The mixing energy takes the end members on their usual meshes, and would be 20.1 meV per atom with them on the cell's own k-points. In our tests on small cells of metals, the k-points left errors of up to 4 meV per atom in the mixing energy.", "The structure is the supercell's average, in YMgCu4's symmetry, and the atoms lie up to 0.20 Å from its sites. A learned potential took the relaxation's first steps, and DFT finished it.", "The formation energy is relative to grey Sn, hcp Y (ferromagnetic in r²SCAN, unlike the real metal; the moments lower that metal by about 40 meV per Y atom), hcp Mg and fcc Cu."]}, "run_times": {"this_property": ["r²SCAN single point, 5 runs (6 atoms): from 3 s (7×7×7 k-mesh, light settings) to 13 s (5×5×5 k-mesh, spin-polarised) on 4 vCPUs, summing to 40 s.", "r²SCAN relaxation (6 atoms, 432 k-points, 5 steps): 6 s on 4 vCPUs (AMD EPYC 9R45).", "r²SCAN single point with band energies (6 atoms, 8×8×8 k-mesh, bands at 96 k-points): 17 s on 4 vCPUs (Intel Xeon Platinum 8488C).", "The learned potential PET-MAD, first guess at the structure, which DFT may not use (6 atoms): 7 s on 4 vCPUs (AMD EPYC).", "r²SCAN single point, 5 runs (6 atoms): from 3 s (7×7×7 k-mesh, light settings) to 5 s (1,024 k-points) on 4 vCPUs (AMD EPYC), summing to 20 s.", "r²SCAN single point (96 atoms, 4×4×4 k-mesh): 6.3 min on 16 vCPUs (Intel Xeon).", "r²SCAN relaxation (6 atoms, 432 k-points, 4 steps): 5 s on 4 vCPUs (AMD EPYC).", "r²SCAN relaxation (96 atoms, 3×3×3 k-mesh, 4 steps): 3.6 min on 16 vCPUs (Intel Xeon).", "r²SCAN single point with band energies (6 atoms, 8×8×8 k-mesh, bands at 96 k-points): 7 s on 4 vCPUs (AMD EPYC).", "The learned potential PET-MAD, relaxations of the shaken end members, with the choice of their supercell (96 atoms): 48 s on 4 vCPUs (AMD EPYC).", "icet and the learned potential PET-MAD, search for a special quasirandom structure, and its relaxation to start DFT from (96 atoms): 56 s on 4 vCPUs (AMD EPYC).", "Together these used 2.9 vCPU-hours.", "Its runs, timed or not, include those on its pure end members."]}}